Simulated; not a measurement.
{"property": "adsorption energy", "adsorbate": "Hf(NMe2)4", "adsorbate_name": "tetrakis(dimethylamido)hafnium", "adsorbate_formula": "C8H24HfN4", "surface": "Mo(110), with half a layer of O in threefold hollows (2×1)", "series": ["Adsorption of compounds of Hf on Mo(110), with half a layer of O in threefold hollows (2×1), changing the ligands", "Adsorption of the compounds M(NMe2)4 on Mo(110), with half a layer of O in threefold hollows (2×1), changing the central atom M", "Adsorption of Hf(NMe2)4 on metals with adsorbed O, changing the metal, with its usual cover of O", "Adsorption of Hf(NMe2)4 on the metals, nitrides and oxides that meet in selective deposition, changing the surface"], "definition": "The energy of the slab with one adsorbate, less those of the relaxed clean slab and the free adsorbate, so that a negative one means binding. It has no zero-point, thermal or spin–orbit term.", "method": "Plane-wave PAW DFT, with a dipole correction and Gaussian smearing of 0.2 eV, extrapolated to none. r²SCAN+rVV10 relaxed the slabs at a cutoff of 570 eV with a Γ-centred 3×3 mesh. rev-vdW-DF2 and vdW-DF2 each relaxed the lowest structure and its references again, with no search of its own (so a looser form may be lower in it) and with the slab scaled to its own lattice, at 510 eV (570 for vdW-DF2). The free adsorbate is in a box, at Γ with 0.01 eV of smearing, relaxed from a conformer that the learned potential OrbMol chose. The DFT code's cutoffs are the middle of a smooth edge, and its single points have its search for lower electronic states. The slab's runs have no spin.", "slab": "The slab was cut from the bulk crystal, with 4 atomic layers. The lowest 2 are held at the bulk's places. Its cell has 64 Mo and 8 O, and one adsorbate on one side, which is 0.89 per nm².", "search": "The learned potential PET-MAD with D3 and another learned potential proposed poses from 240 starts and 48 further moves. DFT took a few steps in 13 trials, and went on to relax 3. The search was for the whole molecule, and didn't look for its reactions, whose products may lie much lower. Starts were put in contact, so a barrier may lie between the gas and a structure here.", "known_errors": "This sort of face wasn't checked against measurements. On others r²SCAN+rVV10 mostly bound small adsorbates too strongly, with mean errors of 23% for atoms, radicals and CO on bare metals, 31% for other molecules there and 41% on bare conducting compounds. Against the RPA on its own structures, on Cu, Ru, Mo and TiN, r²SCAN+rVV10 bound molecules more strongly by 0.42 eV on average (44%, in 38 cases), and atoms and radicals by 0.45 eV (12%, in 17). rev-vdW-DF2 did so by 21% and 13%. In 70 random cases, two searches that were at least as thorough as this one differed by over 0.05 eV in five (by up to 1.2 eV, or about 50%), and in a sixth only one of them found a minimum with the molecule whole. So a lower structure is missed in a few per cent or more. In 25 cases, 1.3 to 2 times the area moved the energy by 0.02 eV on average (1%), and 0.19 at most. On ten metallic faces two more held layers moved CO's and O's energies by 0.06 eV on average (2%), and by 0.13 at most.", "notes": ["The pattern of O is borrowed from W(110)."], "doubts": ["Some of these results are doubtful; see the notes after them."], "adsorption_energy_eV": {"r²SCAN+rVV10": -3.36, "rev-vdW-DF2": -2.78, "vdW-DF2": -2.11}, "agreement": "The 3 functionals agree on the sign. They span 1.25 eV, or 37% of r²SCAN+rVV10's value.", "lower_product_from_another_start": {"about": "So in r²SCAN+rVV10 the whole adsorbate is at best metastable. The barrier to this wasn't calculated and may be high, and other products may lie lower.", "binding": "It is split into C6H18HfN3 (bonded to the surface's Mo and O) and C2H6N (bonded to the surface's Mo). Within the adsorbate 1 Hf–N bond opened.", "energy_from_the_same_zero_eV": {"r²SCAN+rVV10": -3.79, "rev-vdW-DF2": -3.28, "vdW-DF2": -2.51}}, "in_r²SCAN+rVV10": {"geometry": {"about": "A bond here is a distance within 0.4 Å of the sum of two covalent radii, or 0.3 Å with H.", "binding": "Its Hf is bonded to 2 O of the surface; 1 of its N is bonded to 1 Mo of the surface; 1 of its N is bonded to 2 Mo of the surface.", "bonds_to_the_surface": {"adsorbate Hf (which had bonds to 4 N) to surface O (which had bonds to 3 Mo)": {"ang": [2.18, 2.24], "bond_index_ICOBI": [0.41, 0.38]}, "adsorbate N (which had bonds to 2 C and 1 Hf) to surface Mo (which had 1 O among its neighbours)": {"ang": [2.3, 2.38], "bond_index_ICOBI": [0.41, 0.33]}, "adsorbate N (which had bonds to 2 C and 1 Hf) to surface Mo (which had 2 O among its neighbours)": {"ang": [2.48], "bond_index_ICOBI": [0.2]}}, "height_of_its_lowest_N_over_the_outermost_O_ang": 0.97, "its_most_changed_bonds_free_and_adsorbed_ang": {"Hf–N": [[2.034, 2.451], [2.035, 2.242], [2.034, 2.052], [2.034, 2.05]], "C–N": [[1.445, 1.488], [1.445, 1.481], [1.449, 1.481], [1.449, 1.474]], "C–H": [[1.101, 1.091], [1.101, 1.092], [1.1, 1.093], [1.101, 1.094]]}, "largest_move_in_the_slab_but_for_H_ang": {"Mo": 0.28}, "shortest_distance_to_its_periodic_images_ang": 3.11}, "parts_of_the_energy_eV": {"straining_the_slab": 0.78, "straining_the_adsorbate": 2.83, "between_its_periodic_images_without_the_slab": -0.03, "joining_the_two_in_those_shapes": -6.94}, "rVV10's_term_within_the_whole_eV": -1.38, "bader_charges_e": {"net_on_the_adsorbate's_atoms": 0.29, "at_its_closest_bonds_before_and_after": {"adsorbate Hf (which had bonds to 4 N)": [2.4, 2.52], "surface O (which had bonds to 3 Mo)": [-1.09, -1.23], "surface Mo (which had 1 O among its neighbours)": [0.37, 0.52], "adsorbate N (which had bonds to 2 C and 1 Hf)": [-1.27, -1.21]}}, "dipole_of_the_free_adsorbate_debye": 0.01, "work_function_clean_and_covered_eV": [5.17, 3.74], "d_band_centre_of_the_clean_site_from_the_fermi_level_eV": {"Mo": -0.37}, "structure": {"about": "In Å, from the slab's nearest atom, with z along the outward normal.", "cell_ang": [[10.891, 0.0, 0.0], [-3.63, 10.268, 0.0], [0.0, 0.0, 32.0]], "adsorbate": ["Hf 5.12 1.39 1.86", "C 4.38 2.66 4.61", "N 4.87 2.87 3.25", "C 4.93 4.30 2.99", "H 5.10 3.02 5.36", "H 3.44 3.21 4.77", "H 4.18 1.60 4.80", "H 3.96 4.77 3.18", "H 5.19 4.51 1.95", "H 5.67 4.80 3.64", "C 5.23 -1.59 2.85", "N 5.45 -0.18 3.13", "C 6.13 -0.05 4.41", "H 4.56 -2.04 3.60", "H 4.79 -1.74 1.87", "H 6.17 -2.15 2.87", "H 6.39 0.99 4.62", "H 7.07 -0.63 4.41", "H 5.52 -0.43 5.24", "C 2.18 2.32 1.94", "N 2.95 1.21 1.33", "C 2.40 -0.03 1.89", "H 2.23 2.27 3.04", "H 1.12 2.26 1.66", "H 2.57 3.29 1.63", "H 2.58 -0.08 2.97", "H 1.32 -0.11 1.73", "H 2.86 -0.91 1.44", "C 7.69 3.12 1.67", "N 7.38 1.83 1.02", "C 8.13 0.79 1.77", "H 7.15 3.94 1.18", "H 7.38 3.11 2.72", "H 8.76 3.34 1.63", "H 7.82 -0.21 1.48", "H 9.21 0.89 1.62", "H 7.95 0.91 2.85"], "nearest_atoms_of_the_slab": ["O 0.00 0.00 0.00", "O 4.73 2.70 0.15", "O 10.09 2.61 0.05", "O 5.43 0.02 0.12", "Mo 3.10 1.65 -0.92", "Mo 8.57 1.71 -1.04", "Mo 6.06 1.71 -1.08", "O 9.17 5.18 0.00", "Mo 7.71 4.39 -1.21", "O 3.69 5.17 0.00", "O 6.39 -2.55 0.02", "Mo 6.87 -0.92 -1.11", "Mo 4.03 -0.82 -1.20", "Mo 0.55 1.64 -1.12", "O 0.93 -2.56 0.02", "Mo 1.44 -0.93 -1.13", "Mo 2.26 4.32 -1.19", "Mo 5.10 4.24 -1.14", "Mo 9.47 -0.81 -1.20", "Mo 10.56 4.21 -1.12", "Mo 4.97 -3.38 -1.17", "Mo 2.39 -3.47 -1.12", "Mo 6.79 6.89 -1.16"]}}, "as_the_other_functionals_relaxed_it": {"rev-vdW-DF2": {"lattice_longer_by_percent": 0.1, "bond_from_its_Hf_to_O_ang": 2.2}, "vdW-DF2": {"lattice_longer_by_percent": 2.7, "binding": "Its Hf is bonded to 2 O of the surface; 2 of its N are each bonded to 1 Mo of the surface.", "bond_from_its_Hf_to_O_ang": 2.26}}, "orbital_levels_from_the_vacuum_eV": {"about": "An empty level within 1.2 eV of the vacuum is left out.", "r²SCAN+rVV10": {"free_adsorbate": {"highest_filled": -4.74}}}, "notes_on_the_results": {"doubts": ["It counts as whole, but has 1 Hf–N bond stretched by over 18%, and so has gone part of the way to a reaction."]}, "runs_below": "They are those on the slab with its adsorbate, and any that ran out of memory. The references' had like inputs, and are left out with their warnings. The first steps were stopped after six on purpose, which the DFT code can call a failure.", "run_times": ["run in the DFT code that needed more memory, 12 runs: 73 to 219 s each on 8 vCPUs (AMD EPYC, Intel Xeon).", "relaxations with a learned potential, and not DFT (109 atoms): 54 s on one shared H100.", "search for poses with the learned potential PET-MAD-S 1.6.0 and D3 (109 atoms): 1,220 s on 16 vCPUs (AMD EPYC).", "r²SCAN+rVV10 first steps from several poses in the DFT code, 4 runs (109 atoms): 538 to 1,241 s each on 16 vCPUs (AMD EPYC).", "r²SCAN+rVV10 relaxation, 3 runs (109 atoms): 707 to 975 s each on 16 vCPUs (AMD EPYC).", "r²SCAN+rVV10 single point, 2 runs (109 atoms): 290 to 376 s each on 16 vCPUs (AMD EPYC).", "rev-vdW-DF2 relaxation, 2 runs (109 atoms): 779 to 924 s each on 8 vCPUs (AMD EPYC).", "rev-vdW-DF2 single point, 2 runs (109 atoms): 96 to 97 s each on 16 vCPUs (AMD EPYC).", "vdW-DF2 relaxation, 2 runs (109 atoms): 596 to 738 s each on 16 vCPUs (AMD EPYC).", "vdW-DF2 single point, 2 runs (109 atoms): 80 to 85 s each on 16 vCPUs (AMD EPYC)."]}